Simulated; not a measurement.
{"formula": "BaCuAgSb2", "space_group": "I-4m2", "property": "relaxed structure and formation energy", "method": {"name": "r²SCAN+rVV10", "program": "dft"}, "notes": ["A learned potential took the relaxation's first steps, and DFT finished it. No distortion of lower symmetry was looked for, except any that an order of spins or orbitals brings, so the crystal may be unstable against one.", "The values with spin–orbit coupling rest on a further run, with no atom moved. All the others leave it out.", "The hull is built from a list of measured and predicted phases of these elements, in the same method. Most of those were relaxed by a learned potential and then loosely by DFT, which in a few left the potential's cell as it was.", "In our tests the cohesive energies of 22 transition metals missed by 0.4 eV per atom on average, and a compound carries its elements' errors in proportion.", "The states at the Fermi level are averaged over about 0.1 eV.", "The formation energy is relative to bcc Ba, fcc Cu, fcc Ag and rhombohedral Sb."], "values": {"formation_energy_eV_per_atom": -0.505, "energy_above_hull_meV_per_atom": 84, "cohesive_energy_eV_per_atom": 3.53, "band_gap_eV": 0.0, "states_at_fermi_level_per_eV_per_atom": 0.31, "unenhanced_sommerfeld_coefficient_mJ_per_K2_per_mol_of_atoms": 0.73, "density_g_per_cm3": 7.17, "volume_Å3_per_atom": 25.57, "magnetic_order": "none", "formation_energy_with_spin_orbit_eV_per_atom": -0.504, "band_gap_with_spin_orbit_eV": 0.0, "states_at_fermi_level_with_spin_orbit_per_eV_per_atom": 0.29, "dimensions_of_bonding": 3, "is_polar": false, "nearest_neighbours_Å": {"Ag–Sb": 2.74, "Cu–Sb": 2.74, "Ba–Sb": 3.66}, "neighbours": {"Ba": "8 Sb at 3.66 Å, 4 Cu at 3.70 Å and 4 Ag at 3.70 Å [2 more Sb at 4.22 Å]", "Cu": "4 Sb at 2.74 Å, 4 Ag at 3.35 Å and 4 Ba at 3.70 Å", "Ag": "4 Sb at 2.74 Å, 4 Cu at 3.35 Å and 4 Ba at 3.70 Å", "Sb": "2 Cu at 2.74 Å, 2 Ag at 2.74 Å, 1 Sb at 2.93 Å and 4 Ba at 3.66 Å [1 more Ba at 4.22 Å]"}, "lowest_mixture_of_other_formulas": [{"formula": "BaAg2Sb2", "space_group": "C2/m", "share_of_atoms": 0.5, "formation_energy_eV_per_atom": -0.583, "structure_is_from": "our own calculations"}, {"formula": "BaCu2Sb2", "space_group": "P4/nmm", "share_of_atoms": 0.5, "formation_energy_eV_per_atom": -0.557, "structure_is_from": "the Materials Project"}], "energy_above_that_mixture_meV_per_atom": 65}, "structure": {"cell": {"a": 4.743, "c": 11.366}, "sites": [["Ba", "2a", 0, 0, 0], ["Cu", "2c", 0, 0.5, 0.25], ["Ag", "2d", 0, 0.5, 0.75], ["Sb", "4e", 0, 0, 0.3709]], "relaxed_in": "r²SCAN+rVV10", "before_relaxation": {"source": "a calculated one from the Alexandria database", "space_group": "I-4m2", "cell": {"a": 4.766, "c": 11.757}, "sites": [["Ba", "2a", 0, 0, 0], ["Cu", "2c", 0, 0.5, 0.25], ["Ag", "2d", 0, 0.5, 0.75], ["Sb", "4e", 0, 0, 0.3709]]}}, "notes_on_the_results": {"notes": ["The crystal lies 84 meV per atom above another structure of this formula, one from OQMD in space group P4/nmm. That structure has a formation energy of −0.589 eV per atom and 24.8 Å³ per atom, and is listed with 10 atoms in its primitive cell. On its own mesh of k-points, that structure's gap is zero in r²SCAN+rVV10.", "No lower state came from starting with parallel spins."], "on_the_method": {"known_error": "On compounds with a large volume per atom in our tests, it missed measured formation enthalpies by 0.06 eV per atom and volumes by 1.7% on average. Its competing phases and elements may have used any of our builds. Put on one zero, their energies agreed within 0.13 meV per atom in nine of ten, but about one magnetic run in fifty ended in another state."}}, "run_times": {"relaxation_and_ground_state": ["The learned potential PET-MAD, first guess at the structure, which DFT may not use (5 atoms): 11 s on 4 vCPUs (Intel Xeon).", "r²SCAN+rVV10 single point, 5 runs (5 atoms): from 7 s (243 k-points, light settings) to 20 s (864 k-points) on 4 vCPUs (Intel Xeon), summing to 64 s.", "r²SCAN+rVV10 relaxation (5 atoms, 288 k-points, 6 steps): 17 s on 4 vCPUs (Intel Xeon).", "r²SCAN+rVV10 single point with band energies (5 atoms, 400 k-points, bands at 153 k-points): 28 s on 4 vCPUs (Intel Xeon).", "r²SCAN+rVV10 single point with density of states (5 atoms, 147 k-points, 1,176-point k-mesh for the density of states): 32 s on 4 vCPUs (Intel Xeon).", "r²SCAN+rVV10+SOC single point with density of states (5 atoms, 147 k-points, 1,176-point k-mesh for the density of states): 28 s on 16 vCPUs (Intel Xeon).", "Together these used 18 vCPU-minutes."]}}